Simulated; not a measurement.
{"series": "Loss of NHEt from MMe2(NHEt) as a radical, in the gas", "what_changes": "the central atom, M", "about": "These values are gathered from the members' own records, and the series may have further members that aren't given here. A pair of members is compared in the methods that have both. The methods disagree on it if two put it in opposite orders, each by more than any stated margin, and it's otherwise too close to tell if one is within that margin. Signs are counted likewise. A percentage is null where the mean size is within the margin. Agreement between methods doesn't show that they're right.", "quantities": [{"quantity": "the reaction's enthalpy at 298 K, in kJ/mol", "methods_and_checks": ["Single points, in Gaussian bases, on PBE0-D3(BJ) structures, with shared vibrational and spin–orbit terms. CCSD(T) is in a triple-zeta basis, with MP2's correction to quadruple zeta. A member may never have been made. The check that follows covers only the members that are marked as within it. On 36 measured main-group bond enthalpies (nearly all to H, halogens or alkyls, and none of them to Ga or In), ωB97M-V is off by a mean of 10 kJ/mol (3.1%), and passes the marks that were set beforehand."], "members": [{"member": "BMe2(NHEt)", "ωB97M-V": 548.5, "PBE0-D3(BJ)": 527.4, "r²SCAN-D4": 508.2, "ωB97M(2)": 551.7, "CCSD(T)": 546.1}, {"member": "AlMe2(NHEt)", "ωB97M-V": 432.7, "PBE0-D3(BJ)": 403.8, "r²SCAN-D4": 398.1, "ωB97M(2)": 432.0, "CCSD(T)": 429.7}, {"member": "GaMe2(NHEt)", "ωB97M-V": 358.7, "PBE0-D3(BJ)": 346.4, "r²SCAN-D4": 338.1, "ωB97M(2)": 369.4, "CCSD(T)": 371.3}, {"member": "InMe2(NHEt)", "ωB97M-V": 290.6, "PBE0-D3(BJ)": 275.4, "r²SCAN-D4": 264.8, "ωB97M(2)": 297.6, "CCSD(T)": 296.0}], "agreement": {"margin": 4.0, "all methods": {"on_each_member's_sign": {"agree": 4, "disagree": 0}, "on_each_pair's_order": {"agree": 6, "disagree": 0}}, "PBE0-D3(BJ) against ωB97M-V": {"on_each_member's_sign": {"agree": 4, "disagree": 0}, "on_each_pair's_order": {"agree": 6, "disagree": 0}, "mean_difference": -19.4, "mean_absolute_difference_as_percent_of_the_mean_size": 4.8, "mean_absolute_difference_in_changes_between_members_as_percent_of_their_mean_size": 6.6}, "r²SCAN-D4 against ωB97M-V": {"on_each_member's_sign": {"agree": 4, "disagree": 0}, "on_each_pair's_order": {"agree": 6, "disagree": 0}, "mean_difference": -30.3, "mean_absolute_difference_as_percent_of_the_mean_size": 7.4, "mean_absolute_difference_in_changes_between_members_as_percent_of_their_mean_size": 8.0}, "ωB97M(2) against ωB97M-V": {"on_each_member's_sign": {"agree": 4, "disagree": 0}, "on_each_pair's_order": {"agree": 6, "disagree": 0}, "mean_difference": 5.05, "mean_absolute_difference_as_percent_of_the_mean_size": 1.3, "mean_absolute_difference_in_changes_between_members_as_percent_of_their_mean_size": 4.5}, "CCSD(T) against ωB97M-V": {"on_each_member's_sign": {"agree": 4, "disagree": 0}, "on_each_pair's_order": {"agree": 6, "disagree": 0}, "mean_difference": 3.15, "mean_absolute_difference_as_percent_of_the_mean_size": 1.4, "mean_absolute_difference_in_changes_between_members_as_percent_of_their_mean_size": 6.4}}}, {"quantity": "the length of the bond that breaks, in Å", "methods_and_checks": ["Relaxed in PBE0-D3(BJ), in the DFT code. On 33 measured gas-phase bond lengths, PBE0-D3(BJ) is off by a mean of 0.009 Å (0.5%), and passes the marks that were set beforehand."], "members": [{"member": "BMe2(NHEt)", "PBE0-D3(BJ)": 1.399}, {"member": "AlMe2(NHEt)", "PBE0-D3(BJ)": 1.776}, {"member": "GaMe2(NHEt)", "PBE0-D3(BJ)": 1.818}, {"member": "InMe2(NHEt)", "PBE0-D3(BJ)": 2.029}]}]}